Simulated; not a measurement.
{"fragment": "star-C4", "formula": "C4", "abbreviations": {"star-C4": "three bare carbon atoms around a fourth, C4"}, "face": "TaSi₂(10-12)", "about": "Part of a survey of atoms and small clusters of C, B, Si and P, some with N or O, which a precursor or co-reactant might leave in the thermal atomic layer deposition of TaSi2 on itself. The slab was cut from the crystal at rev-vdW-DF2's lattice (a = 4.800, c = 6.586 Å), and is 7.6 Å thick, with its lowest 52% of atoms held and Si outermost. In rev-vdW-DF2 it had the lowest surface energy of 24 endings of 6 low-index faces that aren't polar, each in its smallest cell, at chemical potentials midway between those of the film's equilibria with its two neighbouring solids. In rev-vdW-DF2's tests of this slab with Cl, CO and an adatom, a finer k-mesh than the energies' moved an energy of adsorption by up to 0.009 eV (0.6%), a wider cell (where the site was the same) by 0.01 eV (0.7%), and more held layers by 0.06 eV (3.8%), where the percentages are of those energies' mean size.", "method": "Plane-wave PAW DFT. rev-vdW-DF2 made the structures and vibrations, from starts that learned potentials proposed, and r²SCAN+rVV10, optB88-vdW and RPBE are single points on those structures. optB88-vdW is close kin to rev-vdW-DF2, so their agreement shows little, and RPBE has no dispersion, so it binds large fragments too weakly. A star marks what is adsorbed. Each fragment is alone in its cell on a clean face, where a film that grows is crowded and rough. Energies are electronic, with no zero-point energy unless they say so. The slab is Ta27Si60, with its lowest 45 atoms held, in a cell of 1.53 nm² by 22.5 Å, with a dipole correction. Its k-mesh is 2×2 shifted for structures and 3×3 shifted for energies, which are extrapolated from a Gaussian smearing of 0.2 eV. Each energy had a search for lower electronic states. rev-vdW-DF2's also tested for a magnet, and the other methods have spin only where it found one. Free molecules and solids were relaxed in rev-vdW-DF2 too, in cells and meshes of their own, and each method has one cutoff for them and the slab. Atoms count as bonded within 1.22 times the sum of their covalent radii plus 0.1 Å, and hollows of different stacking aren't told apart. Wavenumbers are with the slab held still, so by the reduced mass the stretch of a bond to one of its atoms is too low, by up to about half where that atom is much the lighter.", "search": "The learned potential PET-MAD relaxed 112 starts, which were made by docking it at random sites. It then tried 64 changes to the lowest. Another learned potential relaxed 144 more starts. DFT relaxed 5 of the proposed structures.", "known_errors": ["Against 9 binding energies of H, O and small molecules on Ru, Rh and Ir, derived from measurements, the mean absolute error was 0.33 eV (29% of the mean size) in rev-vdW-DF2, 0.49 (43%) in r²SCAN+rVV10, 0.33 (29%) in optB88-vdW and 0.29 (25%) in RPBE. In rev-vdW-DF2, all of them were too strong. RPBE's error is mostly that of NH₃ and two alkanes, which it binds too weakly or not at all. In rev-vdW-DF2, 7 differences between them of over 0.2 eV (0.61 on average) were 25% off, and 100% had the right sign. So rev-vdW-DF2 missed our pass mark (0.2 eV and 25%, with differences under 50% off and 85% right in sign). Trends between faces are barely tested. No measured case had a halogen, a precursor or a large ligand, or was on Mo or a compound.", "No measured case had B, Si, P, a bare cluster or a C–C scission, and the error in an energy of formation grows with each atom.", "A random 75 early fragments were searched again, about three times as hard and from another seed. In rev-vdW-DF2 that found a state over 0.1 eV lower (3% of a mean formation energy) in 6 of them, by at most 0.8 eV. The larger ones among them had had about 50 to 65 starts on PET-MAD, where later ones have 112."], "first_starts_that_became_something_else_on_PET-MAD": {"CCCC*": 33, "cyclo[C(C)CC]*": 15}, "formation_energy_eV": {"reaction": "4 CH4(g) → star-C4* + 8 H2(g)", "rev-vdW-DF2": 5.88, "r²SCAN+rVV10": 6.55, "optB88-vdW": 5.89, "RPBE": 7.21, "range": "1.33 eV, 21% of their mean size (0.67 eV without RPBE)", "signs": "agree"}, "formation_energy_per_atom_eV": {"rev-vdW-DF2": 1.47, "r²SCAN+rVV10": 1.64, "optB88-vdW": 1.47, "RPBE": 1.8}, "in_rev-vdW-DF2": {"bonded": "C to 2 Si and 1 Ta (×2); C to 1 Ta; C to 1 Si and 2 Ta", "bonds_to_the_slab_Å": {"C1–Si(s)": [1.83, 1.9], "C1–Ta(s)": [2.38], "C2–Ta(s)": [2.2], "C3–Si(s)": [1.83], "C3–Ta(s)": [2.2, 2.35], "C4–Si(s)": [1.8, 1.92], "C4–Ta(s)": [2.37]}, "own_bonds_Å": {"C1–C2": 1.5, "C2–C3": 1.44, "C2–C4": 1.47}, "bader_charge_e": -4.57, "bader_charges_e": {"C1": -1.62, "C2": -0.06, "C3": -1.31, "C4": -1.59}, "work_function_eV": {"clean": 4.94, "with_it": 4.93}, "d_band_centre_of_the_bonded_atoms_when_clean_eV": 0.59, "largest_move_of_a_slab_atom_Å": 0.47, "wavenumbers_cm-1": "385 397 434 473 517 582 686 713 781 1033 1093 1226", "poses_and_their_eV_above_it_on_the_structures_mesh": [["C to 2 Si and 1 Ta (×2); C to 1 Ta; C to 1 Si and 2 Ta", 0.0], ["C to 2 Si and 1 Ta (×2); C to 1 Ta; C to 1 Si and 2 Ta", 0.29], ["C to 2 Si and 1 Ta; C to 1 Ta; C to 2 Si and 2 Ta; C to 1 Si and 2 Ta", 0.38], ["C to 1 Si and 2 Ta (×2); C to 1 Ta; C to 2 Si and 1 Ta", 0.59], ["C to 1 Si and 2 Ta; C to 2 Ta; C to 1 Si and 1 Ta; C to 2 Si and 1 Ta", 0.62]], "structure_Å": "C1 0.00 0.00 0.38; C2 1.45 0.30 0.59; C3 2.49 -0.62 0.17; C4 1.50 1.74 0.29; Ta(s) 1.27 0.33 -1.60; Si(s) -1.21 -0.97 -0.58; Si(s) -0.41 1.84 0.19; Ta(s) 4.26 -0.81 -1.11; Si(s) 1.91 -2.31 -0.23; Si(s) 2.37 3.02 -0.62"}, "run_times": ["a search for a fragment's poses with the learned potential PET-MAD (91 atoms): 537 s on 16 vCPUs (AMD EPYC).", "relaxations with a learned potential, and not DFT (91 atoms): 14 s on one shared H100.", "rev-vdW-DF2 relaxation of a slab, 6 runs (87 to 91 atoms): 36 to 441 s each on 16 vCPUs (AMD EPYC, Intel Xeon).", "rev-vdW-DF2 single point on a slab, with a search for lower electronic states, 3 runs (87 to 91 atoms): 24 to 320 s each on 16 vCPUs (AMD EPYC).", "r²SCAN+rVV10 single point on a slab, with a search for lower electronic states, 2 runs (87 to 91 atoms): 109 to 171 s each on 16 vCPUs (AMD EPYC).", "optB88-vdW single point on a slab, with a search for lower electronic states, 2 runs (87 to 91 atoms): 45 to 56 s each on 16 vCPUs (AMD EPYC).", "RPBE single point on a slab, with a search for lower electronic states, 2 runs (87 to 91 atoms): 39 to 71 s each on 16 vCPUs (AMD EPYC, Intel Xeon).", "rev-vdW-DF2 force constants of an adsorbate by finite differences in the DFT code (91 atoms): 579 s on 16 vCPUs (Intel Xeon)."]}